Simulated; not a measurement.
{"formula": "SrAg2Al", "space_group": "R-3m", "property": "electric field gradients and quadrupole couplings", "method": {"name": "r²SCAN", "program": "dft", "known_error": "In our tests on 74 crystals, 83 quadrupole couplings of various elements lay typically 10% from the measured ones, and within 25% four times in five, though small ones can be far off."}, "notes": ["The gradients are for atoms at rest. Vzz is the tensor's principal value of largest size. A coupling is the size of eQVzz/h, for the isotope's tabulated quadrupole moment Q (Stone, IAEA, INDC(NDS)-0833, 2021)."], "caution": "Some of these results are doubtful; see the notes after them.", "structure": {"cell": {"a": 4.583, "c": 16.285}, "sites": [["Sr", "3a", 0, 0, 0], ["Ag", "6c", 0, 0, 0.1975], ["Al", "3b", 0, 0, 0.5]], "relaxed_in": "r²SCAN", "starting_structure": "a calculated one from the Alexandria database"}, "values": {"sites": {"Sr": {"Vzz_1e21_V_per_m2": -5.04, "asymmetry": 0.0, "isotope": "87Sr", "quadrupole_coupling_size_MHz": 37.2, "highest_NQR_line_MHz": 6.2}, "Ag": {"Vzz_1e21_V_per_m2": 12.0, "asymmetry": 0.0}, "Al": {"Vzz_1e21_V_per_m2": 2.53, "asymmetry": 0.0, "Vzz_axis": "along c", "isotope": "27Al", "quadrupole_coupling_size_MHz": 8.95, "highest_NQR_line_MHz": 2.69}}}, "ground_state": {"method": "r²SCAN", "program": "dft", "energy_above_hull_meV_per_atom": 35, "magnetic_order": "none"}, "notes_on_the_results": {"notes": ["By Löwdin's projections, Al's p orbital along the axis of Vzz holds 0.91 electrons, and the two across it 0.95 each on average. These counts move charge from anions to cations, so they compare only between sites with like neighbours, and to about 0.03 electron. In our tests an imbalance of under 0.2 electron followed the gradient poorly.", "At Sr and Ag, a coarser mesh of k-points may change the gradient by up to a quarter, or by 0.04 × 10²¹ V/m² where it is small."]}, "run_times": {"this_property": ["r²SCAN single point with electric field gradients, 2 runs (4 atoms): 15 s (5,324 k-points) and 23 s (12,348 k-points) on 16 vCPUs.", "r²SCAN single point (4 atoms, 2,560 k-points): 21 s on 4 vCPUs (AMD EPYC).", "Together these used 12 vCPU-minutes."]}}